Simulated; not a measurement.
{"formula": "Ca3Cu2Zn2As4", "space_group": "P-3m1", "property": "point defect", "of": {"defect": "Cu vacancy"}, "method": {"name": "HSE06 supercell at one k-point, with the atoms held where r²SCAN left them after a search in PBEsol, and corrected for its size", "program": "VASP 6.6.1, with our DFT code for the band gap and the permittivities, and pydefect 0.10.1 for the correction"}, "notes": ["A shallow level's depth isn't the hybrid's own, since the model takes its mass and permittivity from the study in r²SCAN."], "caution": "Some of these results are doubtful; see the notes after them.", "structure": {"cell": {"a": 4.155, "c": 14.911}, "sites": [["Ca", "1a", 0, 0, 0], ["Ca", "2c", 0, 0, 0.2661], ["Cu", "2d", "1/3", "2/3", 0.1347], ["Zn", "2d", "1/3", "2/3", 0.5616], ["As", "2d", "1/3", "2/3", 0.3876], ["As", "2d", "1/3", "2/3", 0.8669]], "relaxed_in": "r²SCAN", "starting_structure": "a calculated one from the Open Quantum Materials Database"}, "values": {"host_band_gap_eV": 0.67, "stable_charges": [0, -1], "transition_levels": [{"charges": "0/-1", "above_valence_band_eV": 0.0, "below_conduction_band_eV": 0.67, "kind": "shallow acceptor"}]}, "ground_state": {"method": "r²SCAN", "program": "our DFT code", "energy_above_hull_meV_per_atom": 0, "magnetic_order": "none"}, "notes_on_the_results": {"notes": ["Charges from +1 to −1 were calculated, in a supercell of 77 atoms whose images lie 11.0 Å apart. There, at one mean-value k-point, away from Γ, VASP relaxed six defect structures with PBEsol, and then, with r²SCAN, the best at each charge that the defect held. A relaxation stops, often at its first step in the second functional, once it is predicted to gain under 4 meV more in the first or 8 meV in the second, and that gain is counted. One that runs out of steps may have up to 50 meV left. The size correction (after Kumagai and Oba) uses a static permittivity of 17 to 21 by axis, from our DFT code's perturbation theory with r²SCAN. That functional gives this crystal a direct gap of only 0.21 eV, so the permittivity is a rough one, from a coarse k-mesh that avoids the points of high symmetry.", "VASP then ran HSE06 on two of the defect's structures and on the perfect cell, with the atoms held. Those are the states that were stable in r²SCAN or might become so, and the hybrid hasn't tested any other charge. The valence-band top is the perfect cell's highest level, moved by r²SCAN's step from its k-point to the true top, and the gap of 0.7 eV is HSE06's by our DFT code.", "As the Fermi level rises through the gap, the defect's charge goes from 0 to −1. (0/−1) is shallow: no deeper state of its hole was found, and a hydrogen-like model with a calculated band mass of 0.25 free-electron masses binds it by under 0.01 eV. No positive state was found to be stable in the gap.", "Counting from the valence-band top, the study from r²SCAN's energies, in the same gap, has (0/−1) shallow, under 0.01 eV from the valence-band top by a hydrogen-like model.", "At a charge of −1, its 3 nearest As (at first 2.40 Å away) move by under 0.05 Å on average.", "The remaining notes are on the crystal's structure and ground state.", "In r²SCAN, a gap as narrow as this crystal's is often half the real one, or less."], "on_the_method": {"known_error": "This sort of defect wasn't checked systematically, but donors' levels deeper than 0.1 eV were 0.3 eV from measured ones on average, and anion vacancies' 0.5 eV."}}, "run_times": {"this_property": ["Our DFT code, r²SCAN single point (11 atoms, 72 k-points): 8 s on 4 vCPUs (AMD EPYC).", "Our DFT code, HSE06 single point with band energies, 3 runs (11 atoms, 98 k-points): from 69 s (bands at 1 k-point) to 2.2 min (bands at 4 k-points) on 16 vCPUs (AMD EPYC), summing to 4.7 min.", "Our DFT code, r²SCAN single point with band energies (11 atoms, 98 k-points, bands at 4 k-points): 7 s on 4 vCPUs (AMD EPYC).", "Our DFT code, r²SCAN DFPT permittivity and Born charges with their ground state (11 atoms, 54 k-points): 3.0 min on 16 vCPUs (AMD EPYC).", "Our DFT code, r²SCAN DFPT Γ-point phonons with their ground state (11 atoms, 54 k-points): 8.1 min on 16 vCPUs (AMD EPYC).", "pydefect, finite-size charge corrections, 8 runs: 2 to 3 s each on 4 vCPUs (AMD EPYC), summing to 18 s.", "Its runs, timed or not, include those on the perfect crystal, and the semilocal search for the defect's structures."]}}